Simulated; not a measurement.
{"formula": "BiMnPa2O8", "space_group": "I-4", "property": "magnetic ground state among collinear orders", "method": {"name": "r²SCAN", "program": "dft", "known_error": "On insulators without a U in our tests, it told rightly whether a magnet has a net moment or is an antiferromagnet in 124 of 135, missed measured ordered moments by 0.4 μB on average, and gave an order to 9 of 22 that really have none. Its competing phases and elements may have used any of our builds. Put on one zero, their energies agreed within 0.13 meV per atom in nine of ten, but about one magnetic run in fifty ended in another state."}, "notes": ["The moments are spins alone, and a site's is that within a sphere whose radius is about 0.4 of its atom's shortest bond.", "A label such as Pa2 counts that element's sites, in the structure's order.", "The values with spin–orbit coupling rest on a further run, with no atom moved and the spins started along c. All the others leave it out.", "Few compounds of Pa have been made, so a missing competing phase is likelier than usual."], "caution": "Some of these results are doubtful; see the notes after them.", "values": {"magnetic_order": "ferromagnetic", "kind_of_order_is_decided_in_this_method": false, "net_moment_μB_per_formula_unit": 4.0, "magnetisation_T": 0.29, "site_moments_μB": {"Mn": 3.26, "Pa2": 0.06}, "with_spin_orbit": {"sizes_of_spin_moments_μB": {"Mn": 3.26}, "net_spin_moment_μB_per_formula_unit": 4.0}, "without_it_on_the_same_k_points": {"sizes_of_spin_moments_μB": {"Mn": 3.26}, "net_spin_moment_μB_per_formula_unit": 4.0}, "list_of_orders": [{"order": "spins opposed in all of the Mn–Mn pairs at 5.40 Å and half at 6.65 Å", "energy_meV_per_magnetic_atom": -0.1}, {"order": "parallel spins", "energy_meV_per_magnetic_atom": 0}, {"order": "spins opposed in half of the Mn–Mn pairs at 5.40 Å and half at 6.65 Å", "energy_meV_per_magnetic_atom": 0.3}, {"order": "spins opposed in none of the Mn–Mn pairs at 5.40 Å and all at 6.65 Å", "energy_meV_per_magnetic_atom": 0.5}]}, "structure": {"cell": {"a": 5.403, "c": 10.886}, "sites": [["Bi", "2a", 0, 0, 0], ["Mn", "2c", 0, 0.5, 0.25], ["Pa", "2b", 0, 0, 0.5], ["Pa", "2d", 0, 0.5, 0.75], ["O", "8g", 0.1886, 0.2938, 0.5936], ["O", "8g", 0.2056, 0.2615, 0.3343]], "relaxed_in": "r²SCAN", "starting_structure": "a calculated one from the Alexandria database"}, "ground_state": {"method": "r²SCAN", "program": "dft", "energy_above_hull_meV_per_atom": 113}, "notes_on_the_results": {"notes": ["By their coarse meshes of k-points, the list's energies can be several meV off.", "The lowest orders that were compared lie within 1 meV per magnetic atom of each other, so in this method the crystal would order only below about 10 K, if at all, unless other pairs of spins couple more strongly.", "The magnetic order is undecided, since the lowest states are too close to rank with confidence. One of them has opposed spins and no net moment, and the values are for another.", "No state is clearly lower than this one, of those found from four collinear starts. The list's distances and energies, per Mn, are from rougher runs with fewer k-points, on the structure relaxed from parallel spins. With the full k-points, and relaxed only where that promised a gain, the best other state lies 0.1 meV per Mn lower. That is so slight that parallel spins are shown by convention. The gap depends on the order: in r²SCAN and on the same k-points, another state, with opposed spins and no net moment, has a gap that is 0.20 eV wider.", "Without a U, the gap in r²SCAN of a compound with moments on an open d shell can be several times too narrow."]}}